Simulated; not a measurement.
{"formula": "Rb2CoMnBr6", "space_group": "P-1", "property": "relaxed structure and formation energy", "method": {"name": "r²SCAN+U+rVV10 (U = 2.3 eV on Co and 1.7 eV on Mn)", "program": "dft", "known_error": "On oxides and halides with a U in our tests, it missed measured formation enthalpies by 0.03 eV per atom and volumes by 2% on average. Its competing phases and elements may have used any of our builds. Put on one zero, their energies agreed within 0.13 meV per atom in nine of ten, but about one magnetic run in fifty ended in another state."}, "notes": ["A learned potential took the relaxation's first steps, and DFT finished it. No distortion of lower symmetry was looked for, except any that an order of spins or orbitals brings, so the crystal may be unstable against one.", "The hull is built from a list of measured and predicted phases of these elements, in the same method. Most of those were relaxed by a learned potential and then loosely by DFT, which in a few left the potential's cell as it was.", "The energies of the metals with a U, and of O₂, F₂ and Cl₂, each have a shift that is fitted to measured formation enthalpies.", "A label such as Br1 counts that element's sites, in the structure's order.", "The crystal's structure is within 0.1 Å of space group I4/m.", "The formation energy is relative to bcc Rb, Co's fitted energy, Mn's fitted energy and solid Br₂.", "Our list of phases has no other structure of this formula, so none was compared.", "In our tests on five chlorides and bromides, the gap in r²SCAN with a U was up to 1.5 eV too narrow.", "r²SCAN+U+rVV10 can choose the wrong magnetic order, or give one to a crystal that really has none."], "caution": "Some of these results are doubtful; see the notes after them.", "values": {"formation_energy_eV_per_atom": -1.378, "energy_above_hull_meV_per_atom": 27, "band_gap_eV": 2.49, "gap_is_direct": false, "least_direct_gap_eV": 2.58, "density_g_per_cm3": 4.41, "volume_Å3_per_atom": 28.77, "magnetic_order": "ferrimagnetic", "kind_of_order_is_decided_in_this_method": true, "net_moment_μB_per_formula_unit": 2.0, "dimensions_of_bonding": 3, "is_polar": false, "nearest_neighbours_Å": {"Co–Br": 2.59, "Mn–Br": 2.66, "Rb–Br": 3.45}, "neighbours": {"Rb": "12 Br at 3.45 to 4.03 Å [RbBr₁₂ cuboctahedron]", "Co": "6 Br (4 at 2.59 and 2 at 2.64 Å) [CoBr₆ octahedron]", "Mn": "6 Br (4 at 2.66 and 2 at 2.70 Å) [MnBr₆ octahedron]", "Br1": "1 Co at 2.59 Å, 1 Mn at 2.66 Å (Co–Br–Mn 163°) and 4 Rb (2 at 3.46 to 3.48 and 2 at 3.97 to 4.03 Å)", "Br2": "1 Co at 2.64 Å, 1 Mn at 2.70 Å (Co–Br–Mn 178°) and 4 Rb at 3.64 to 3.72 Å", "Br3": "1 Co at 2.59 Å, 1 Mn at 2.66 Å (Co–Br–Mn 164°) and 4 Rb (2 at 3.45 to 3.49 and 2 at 3.96 to 4.03 Å)"}, "lowest_mixture_of_other_formulas": [{"formula": "RbMnBr3", "space_group": "Pnma", "share_of_atoms": 0.5, "formation_energy_eV_per_atom": -1.585, "structure_is_by_analogy": true}, {"formula": "Rb2CoBr4", "space_group": "P2_1/m", "share_of_atoms": 0.35, "formation_energy_eV_per_atom": -1.459, "structure_is_by_analogy": true}, {"formula": "CoBr2", "space_group": "P-3m1", "share_of_atoms": 0.15, "formation_energy_eV_per_atom": -0.68}], "energy_above_that_mixture_meV_per_atom": 27}, "structure": {"cell": {"a": 7.329, "b": 7.352, "c": 7.422, "alpha": 119.6, "beta": 119.2, "gamma": 90.04}, "sites": [["Rb", "2i", 0.2497, 0.7504, 0.5005], ["Co", "1a", 0, 0, 0], ["Mn", "1e", 0.5, 0.5, 0], ["Br", "2i", 0.2072, 0.2815, 0.9957], ["Br", "2i", 0.2476, 0.2528, 0.4942], ["Br", "2i", 0.2863, 0.7927, 0.0069]], "relaxed_in": "r²SCAN+U+rVV10 (U = 2.3 eV on Co and 1.7 eV on Mn)", "before_relaxation": {"source": "a calculated one from the Alexandria database", "space_group": "P1", "cell": {"a": 6.878, "b": 8.289, "c": 8.361, "alpha": 69.23, "beta": 70.51, "gamma": 69.69}, "sites": [["Rb", "1a", 0, 0, 0], ["Rb", "1a", 0.4879, 0.4749, 0.5039], ["Co", "1a", 0.1128, 0.1582, 0.4097], ["Mn", "1a", 0.6162, 0.9071, 0.6544], ["Br", "1a", 0.0081, 0.3344, 0.6093], ["Br", "1a", 0.0215, 0.8691, 0.5084], ["Br", "1a", 0.4505, 0.6615, 0.8286], ["Br", "1a", 0.5039, 0.0567, 0.3572], ["Br", "1a", 0.5224, 0.0955, 0.8537], ["Br", "1a", 0.9625, 0.3445, 0.1698]]}}, "notes_on_the_results": {"notes": ["The crystal's relaxation moved far from the starting structure.", "The crystal's relaxation began in space group P1 with 10 atoms in the primitive cell, and ended within 0.03 Å of the higher symmetry of space group P-1.", "Through its 6 Br, Co shares corners with 6 Mn. Through its 6 Br, Mn shares corners with 6 Co. That count leaves out Rb.", "Occupations of the d shells' natural orbitals, out of 1 for each spin, with U = 2.3 eV on Co and 1.7 eV on Mn: Co, majority 1.00 × 5 and minority 1.00, 0.99, 0.16, 0.14, 0.04; Mn, majority 1.00 × 3, 0.99 × 2 and minority 0.11, 0.10, 0.03 × 3.", "The electrons with a U may settle in several states, and this is the lowest that a search found in this cell.", "The band gap is indirect, from the zone-boundary point k = (0, 0.5, 0) to the zone-boundary point k = (0.5, 0.5, −0.5). Both edges of the gap belong to the majority spin. The least direct gap within one spin lies at the zone-boundary point k = (0.5, 0.5, −0.5). Here k is in the reciprocal axes of the conventional cell."]}, "run_times": {"relaxation_and_ground_state": ["The learned potential PET-OMat, first guess at the structure, which DFT may not use (10 atoms): 9 s on 4 vCPUs (AMD EPYC).", "r²SCAN+U+rVV10 single point, 11 runs (10 atoms, spin-polarised): from 12 s (3×3×3 k-mesh, light settings) to 62 s (24 k-points) on 4 vCPUs, summing to 5.7 min.", "r²SCAN+U+rVV10 single point, 18 runs (spin-polarised): from 10 s (10 atoms, 36 k-points) to 47 s (20 atoms, 30 k-points, light settings) on 16 vCPUs, summing to 6.4 min.", "r²SCAN+U+rVV10 search for the lowest filling of the orbitals, 2 runs (10 atoms, spin-polarised, light settings): 99 s (8 k-points) and 2.6 min (12 k-points) on 4 vCPUs (Intel Xeon).", "r²SCAN+U+rVV10 relaxation, 5 runs (10 atoms, spin-polarised): from 24 s (5×5×5 k-mesh, 2 steps) to 66 s (24 k-points, 16 steps) on 16 vCPUs, summing to 3.7 min.", "r²SCAN+U+rVV10 single point with band energies, 2 runs (10 atoms, 5×5×5 k-mesh, spin-polarised): 19 s (bands at 114 k-points) and 31 s (bands at 28 k-points) on 16 vCPUs.", "Together these used 3.6 vCPU-hours."]}}